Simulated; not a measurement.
{"formula": "Ti2VPtC", "space_group": "P4/mmm", "property": "magnetocrystalline anisotropy and orbital moments", "method": {"name": "r²SCAN with spin–orbit coupling, in the projected form, by second variation, summed by tetrahedra", "program": "dft", "known_error": "On 20 ferromagnetic metals in our tests, given their measured structures and orders, it had the measured easy direction for 16 and the anisotropy constant within a factor of two for 10, but another order can reverse its sign. r²SCAN has no unique form for spins that can tilt. On 60 random magnets with small cells, in the DFT code but with smearing, older PAW data and coarser k-meshes, the spin–orbit part in its multicollinear form, which we trust less, differed from the projected form's by a median of 21%, and had the other sign for 6. In the projected form, second variation came within 10% of self-consistent runs for 56 of the 58 of those that had both."}, "notes": ["With so heavy an element, second variation can be a third off a self-consistent result.", "The anisotropy is for 0 K, and includes the dipolar energy. We haven't tested the orbital moments against measurements.", "The remaining notes are on the crystal's structure and ground state.", "r²SCAN can give a metal moments that are too large, or that the real one lacks, and can choose the wrong order."], "structure": {"cell": {"a": 4.163, "c": 3.925}, "sites": [["Ti", "2e", 0, 0.5, 0.5], ["V", "1a", 0, 0, 0], ["Pt", "1c", 0.5, 0.5, 0], ["C", "1b", 0, 0, 0.5]], "relaxed_in": "r²SCAN", "starting_structure": "a calculated one from the Alexandria database"}, "values": {"anisotropy_constant_MJ_per_m3": -0.11, "anisotropy_energy_meV_per_magnetic_atom": -0.048, "easy_plane_at_right_angles_to": "c", "direction_is_clear_of_the_k_point_error": false, "orbital_moments_μB": {"spins along c": {"V": -0.005}, "spins along a": {"V": -0.01}}}, "ground_state": {"method": "r²SCAN", "program": "dft", "energy_above_hull_meV_per_atom": 70, "magnetic_order": "antiferromagnetic"}, "notes_on_the_results": {"notes": ["In the calculated order, spins are opposed in all of the V–V pairs at 3.93 Å and in all at 4.16 Å. The real crystal's pattern can be another.", "Spin–orbit coupling is added to the collinear state by second variation. In r²SCAN the spin moments within atomic spheres are V ±0.99 μB.", "The spins come out lying in the plane at right angles to c. Along c they cost 0.048 meV per magnetic atom more, so K = −0.112 MJ/m³, to within about 0.080 from the k-points and how they are summed. K is too near its error, so which direction is easier isn't settled.", "In meV per magnetic atom, the energy along a less that along c is made of −0.066 from spin–orbit coupling in second variation with smearing, +0.017 from removing the smearing and +0.001 from the dipolar fields between the atoms (without a sample's shape). Half the change in each element's spin–orbit energy is Ti +0.061, V +0.012, Pt −0.243, C +0.001. That splits what two elements cause together equally between them, and would add up to the first part if second order were exact. Here the shares add up to −0.169, which is far from it, so they are at best a rough guide to which element causes the anisotropy.", "Orbital moments are means over a site's atoms, projected on orthogonalised (Löwdin) atomic orbitals, in second variation, and positive where parallel to the atom's spin.", "The dipolar part is summed over the spin density of the run without spin–orbit coupling. It leaves out each atom's field on itself, taking an atom to be all the points that lie nearest to it. With touching spheres as the atoms, it would be −0.005 meV per magnetic atom, in place of +0.001.", "In its projected form, r²SCAN sees the spin density only along the direction that is being tested, so a tilt of the spins away from that direction has no exchange field.", "By the DFT code's own check, second variation's spin–orbit part may be off even in sign, through terms of higher order in the coupling or too coarse a k-mesh.", "The finest k-mesh has 2,744 points. The directions' energies are summed on it by tetrahedra, which have no smearing but converge more slowly with the k-mesh. The density, the spin and orbital moments and the elements' shares have a Gaussian smearing of 0.1 eV. The PAW data and the cutoff, of 627 eV, are the defaults of the DFT code."]}, "run_times": {"this_property": ["r²SCAN single point (10 atoms, 7×7×7 k-mesh, spin-polarised): 41 s on 4 vCPUs (Intel Xeon).", "NumPy and SciPy, dipolar sum over the spin density: 9 s on 4 vCPUs (Intel Xeon).", "r²SCAN single point with force-theorem magnetic anisotropy, continued from the converged state (10 atoms, 7×7×7 k-mesh, 14×14×14 k-mesh for the non-self-consistent bands, spin-polarised): 6.7 min on 4 vCPUs (Intel Xeon).", "Together these used 30 vCPU-minutes."]}}